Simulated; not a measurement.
{"series": "A molecule parts over two of the surface's atoms (the etchant: HCl; the surface: GaN(10-10), with one NH₂ on each top Ga and one H on each top N; the atoms to which its halves are drawn: Ga and NH)", "what_changes": "the proton's relay", "about": "These values are gathered from the members' own records, and the series may have further members that aren't given here. A pair of members is compared in the methods that have both. The methods disagree on it if two put it in opposite orders, each by more than any stated margin, and it's otherwise too close to tell if one is within that margin. Signs are counted likewise. A percentage is null where the mean size is within the margin. Agreement between methods doesn't show that they're right.", "quantities": [{"quantity": "the reaction energy, in eV", "methods_and_checks": ["Plane-wave PAW DFT on slabs in VASP 6.6.1, with no zero-point terms. A learned potential proposed the structures, r²SCAN+rVV10 converged them, and any other method is a single point on those. This sort of step hasn't been checked against measurements. Where 17 saddles from the same search were set against experiments, mostly for small molecules on silicon and metals, r²SCAN+rVV10's energy from the gas was off by 0.38 eV on average (70% of their mean size), and too low in 16. These checks, and any counts of repeated searches, are from calculations in our DFT code, another code. The quickest 26 of 28 steps that were searched afresh in both codes had the same sort of outcome, though in one a search found only a part of the path. Their r²SCAN+rVV10 barriers and other energies differed by a mean 0.018 eV (under 2%), and by at most 0.05 eV but for two reaction energies (0.13 and 0.28 eV), whose searches probably found different products. The other 2 weren't compared. RPBE has no dispersion term, so can put a state that dispersion binds, as it does a large adsorbed molecule, far too high. The methods' agreement is therefore also counted without it. A relay comes back unchanged, so it can't change this energy. Any differences here only show which forms of the surface and the product each case's search found."], "members": [{"member": "H₂O", "r²SCAN+rVV10": 0.87, "HSE06-D3(BJ)": 0.86, "rev-vdW-DF2": 0.92, "RPBE": 1.58}, {"member": "none", "note": "Its own record lists a doubt. Its path ends as Cl (on 1 Ga) + *NH–H.", "r²SCAN+rVV10": 0.87, "HSE06-D3(BJ)": 0.86, "rev-vdW-DF2": 0.92, "RPBE": 1.57}], "agreement": {"margin": 0.03, "all methods but RPBE": {"on_each_member's_sign": {"agree": 2, "disagree": 0}, "on_each_pair's_order": {"agree": 0, "disagree": 0, "too_close_to_tell": 1}}, "all methods": {"on_each_member's_sign": {"agree": 2, "disagree": 0}, "on_each_pair's_order": {"agree": 0, "disagree": 0, "too_close_to_tell": 1}}, "HSE06-D3(BJ) against r²SCAN+rVV10": {"on_each_member's_sign": {"agree": 2, "disagree": 0}, "on_each_pair's_order": {"agree": 0, "disagree": 0, "too_close_to_tell": 1}, "mean_difference": -0.01, "mean_absolute_difference_as_percent_of_the_mean_size": 1.1, "mean_absolute_difference_in_changes_between_members_as_percent_of_their_mean_size": null}, "rev-vdW-DF2 against r²SCAN+rVV10": {"on_each_member's_sign": {"agree": 2, "disagree": 0}, "on_each_pair's_order": {"agree": 0, "disagree": 0, "too_close_to_tell": 1}, "mean_difference": 0.05, "mean_absolute_difference_as_percent_of_the_mean_size": 5.7, "mean_absolute_difference_in_changes_between_members_as_percent_of_their_mean_size": null}, "RPBE against r²SCAN+rVV10": {"on_each_member's_sign": {"agree": 2, "disagree": 0}, "on_each_pair's_order": {"agree": 0, "disagree": 0, "too_close_to_tell": 1}, "mean_difference": 0.705, "mean_absolute_difference_as_percent_of_the_mean_size": 81.0, "mean_absolute_difference_in_changes_between_members_as_percent_of_their_mean_size": null}}}]}